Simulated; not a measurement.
{"formula": "Na3ReO5", "space_group": "P3_121", "property": "dielectric response", "method": {"name": "r²SCAN perturbation theory, at 0 K", "program": "dft", "known_error": "In our tests against measurements, in r²SCAN, electronic permittivities under 5, in transition metals' compounds, were typically 10% off (4 crystals), and static ones under 20 were 4% off (85, mostly measured at room temperature)."}, "notes": ["The indices and the reflectance, at normal incidence, hold well below the gap and above the vibrations, and the polarisability is by Clausius and Mossotti's relation. A single permittivity is a mean over directions, and the single index and the reflectance follow from the mean electronic permittivity. The principal indices are listed lowest first, and the birefringence is their spread.", "Tensors have x along a and y in the plane of a and b, and a Born tensor is that of the atom at its site's listed position, with a row for each direction of the field. An element's sites are numbered in the structure's order.", "The listed frequencies are harmonic, at Γ and transverse, with each degenerate set given once. Stability away from Γ wasn't calculated.", "The static permittivity is for a cell that keeps its shape, so it leaves out any part from a piezoelectric strain.", "The values leave out spin–orbit coupling.", "The remaining notes are on the crystal's structure and ground state.", "A measured crystal that otherwise matches it is reported with a distortion to a lower symmetry, which the calculated one lacks.", "The gap in r²SCAN is typically 20 to 30% too narrow, by our tests."], "values": {"static_permittivity": 10.2, "electronic_permittivity": 3.0, "ionic_permittivity": 7.2, "refractive_index": 1.73, "principal_refractive_indices": [1.728, 1.728, 1.741], "birefringence": 0.013, "reflectance_below_the_gap": 0.072, "electronic_polarisability_Å3_per_formula_unit": 11.3, "static_permittivity_tensor": [[8.99, 0, 0], [0, 8.99, 0], [0, 0, 12.6]], "electronic_permittivity_tensor": [[2.99, 0, 0], [0, 2.99, 0], [0, 0, 3.03]], "born_charges_e": [{"site": "Na1", "mean": 1.28, "tensor": [[1.31, 0, 0], [0, 1.25, 0.12], [0, -0.19, 1.27]]}, {"site": "Na2", "mean": 1.08, "tensor": [[1.05, 0.07, 0.08], [-0.14, 1.09, -0.12], [-0.01, -0.1, 1.09]]}, {"site": "Re", "mean": 4.76, "tensor": [[3.37, 0, 0], [0, 5.82, 0.25], [0, 0.68, 5.08]]}, {"site": "O1", "mean": -1.41, "tensor": [[-2.72, 0, 0], [0, -0.85, -0.13], [0, -0.18, -0.67]]}, {"site": "O2", "mean": -1.59, "tensor": [[-1.01, -0.31, 0.55], [-0.52, -1.49, 0.8], [0.78, 0.59, -2.28]]}, {"site": "O3", "mean": -1.8, "tensor": [[-1.0, -0.17, -0.08], [-0.28, -2.73, -0.71], [-0.22, -0.84, -1.65]]}], "infrared_active_frequencies_cm-1": [43, 50, 76, 89, 94, 111, 120, 129, 143, 153, 166, 169, 180, 182, 195, 200, 226, 228, 229, 242, 248, 250, 259, 279, 297, 330, 354, 355, 405, 417, 445, 454, 523, 684, 685, 714, 748, 805, 826, 893], "permittivity_that_each_adds": [1.61, 0.29, 0.34, 0.18, 0.31, 0.34, 0.0, 1.22, 0.02, 0.04, 0.02, 0.12, 0.07, 0.0, 0.21, 0.2, 0.1, 0.06, 0.12, 0.13, 0.01, 0.0, 0.01, 0.23, 0.04, 0.13, 0.19, 0.24, 0.09, 0.06, 0.03, 0.07, 0.0, 0.08, 0.03, 0.31, 0.18, 0.1, 0.02, 0.0], "other_optical_frequencies_cm-1": [64, 133, 154, 173, 191, 229, 259, 362, 521, 698, 795, 893], "highest_polar_longitudinal_frequency_cm-1": 894}, "structure": {"cell": {"a": 5.492, "c": 13.563}, "sites": [["Na", "3a", 0.2772, 0, "1/3"], ["Na", "6c", 0.0755, 0.3771, 0.9175], ["Re", "3b", 0.3773, 0, "5/6"], ["O", "3b", 0.7003, 0, "5/6"], ["O", "6c", 0.1605, 0.8372, 0.9405], ["O", "6c", 0.1675, 0.6609, 0.7705]], "relaxed_in": "r²SCAN", "starting_structure": "a measured one from the Crystallography Open Database"}, "ground_state": {"method": "r²SCAN", "program": "dft", "energy_above_hull_meV_per_atom": 0, "magnetic_order": "none"}, "notes_on_the_results": {"notes": ["Of the 7.20 that the ions add to the mean permittivity, 1.61 comes from the vibration at 43 cm⁻¹ (kinetic energy 54% Re, 26% O and 20% Na) and 1.22 from that at 129 cm⁻¹ (73% Na and 21% O). The polar vibrations' mean frequency, weighted by what each adds and taken over inverse squares, is 77 cm⁻¹.", "The lowest optical vibration's kinetic energy is 54% Re, 26% O and 20% Na, and the highest one's 100% O.", "The remaining notes are on the crystal's structure and ground state.", "The crystal's relaxation began in space group P3_1 with 27 atoms in the primitive cell, and ended within 0.03 Å of the higher symmetry of space group P3_121."]}, "run_times": {"this_property": ["r²SCAN DFPT Γ-point phonons, permittivity and Born charges with their ground state (27 atoms, 50 k-points, further k-points of its own for the field's response): 56 s on 16 vCPUs (AMD EPYC)."]}}